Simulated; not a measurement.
{"formula": "Ba3CdTe2O9", "space_group": "P-3m1", "property": "electric field gradients and quadrupole couplings", "method": {"name": "r²SCAN", "program": "dft", "known_error": "In our tests on 74 crystals, 83 quadrupole couplings of various elements lay typically 10% from the measured ones, and within 25% four times in five, though small ones can be far off."}, "notes": ["The gradients are for atoms at rest. Vzz is the tensor's principal value of largest size. A coupling is the size of eQVzz/h, for the isotope's tabulated quadrupole moment Q (Stone, IAEA, INDC(NDS)-0833, 2021). A site's number counts its element's sites in the structure's order.", "Spin–orbit coupling is left out, which can move the gradients at and beside Te. In our tests it moved some heavy elements' by next to nothing, and Bi's in Bi₂Se₃ by over half."], "caution": "Some of these results are doubtful; see the notes after them.", "values": {"sites": {"Ba1": {"Vzz_1e21_V_per_m2": 0.76, "asymmetry": 0.0, "isotope": "137Ba", "quadrupole_coupling_size_MHz": 4.36, "highest_NQR_line_MHz": 2.18}, "Ba2": {"Vzz_1e21_V_per_m2": -0.91, "asymmetry": 0.0, "isotope": "137Ba", "quadrupole_coupling_size_MHz": 5.21, "highest_NQR_line_MHz": 2.6}, "Cd": {"Vzz_1e21_V_per_m2": 0.56, "asymmetry": 0.0}, "Te": {"Vzz_1e21_V_per_m2": -10.9, "asymmetry": 0.0}, "O1": {"Vzz_1e21_V_per_m2": 13.8, "asymmetry": 0.01, "Vzz_axis": "towards a neighbouring Te", "isotope": "17O", "quadrupole_coupling_size_MHz": 8.54, "highest_NQR_line_MHz": 2.56}, "O2": {"Vzz_1e21_V_per_m2": 11.1, "asymmetry": 0.01, "Vzz_axis": "towards a neighbouring Te", "isotope": "17O", "quadrupole_coupling_size_MHz": 6.87, "highest_NQR_line_MHz": 2.06}}}, "structure": {"cell": {"a": 5.998, "c": 7.306}, "sites": [["Ba", "1a", 0, 0, 0], ["Ba", "2d", "1/3", "2/3", 0.3334], ["Cd", "1b", 0, 0, 0.5], ["Te", "2d", "1/3", "2/3", 0.8279], ["O", "3e", 0.5, 0, 0], ["O", "6i", 0.1781, 0.8219, 0.6778]], "relaxed_in": "r²SCAN", "starting_structure": "a calculated one from the Alexandria database"}, "ground_state": {"method": "r²SCAN", "program": "dft", "energy_above_hull_meV_per_atom": 87, "magnetic_order": "none"}, "notes_on_the_results": {"notes": ["By Löwdin's projections, O1's p orbital along the axis of Vzz holds 1.43 electrons, and the two across it 1.79 each on average; O2's p orbital along the axis of Vzz holds 1.52 electrons, and the two across it 1.79 each on average. These counts move charge from anions to cations, so they compare only between sites with like neighbours, and to about 0.03 electron. In our tests such counts followed large changes of a gradient, but not always those of about 10%.", "At Ba1, Ba2, Cd and Te, a coarser mesh of k-points may change the gradient by up to a quarter, or by 0.04 × 10²¹ V/m² where it is small.", "The remaining notes are on the crystal's structure and ground state.", "The ground state's bands, in r²SCAN, touch or overlap only slightly, and that functional can close a real gap."]}, "run_times": {"this_property": ["r²SCAN single point with electric field gradients, 2 runs (15 atoms): 10 s (525 k-points) and 19 s (972 k-points) on 16 vCPUs (Intel Xeon).", "r²SCAN single point (15 atoms, 525 k-points): 19 s on 16 vCPUs (Intel Xeon).", "Together these used 13 vCPU-minutes."]}}